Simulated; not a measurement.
{"formula": "Na2Te", "space_group": "Fm-3m", "property": "a U for most anions' p and metals' d shells, and the gap", "method": {"name": "ACBN0, starting from the crystal as relaxed in r²SCAN+rVV10", "program": "Octopus 16.4; Quantum ESPRESSO 7.5", "run_in": "PBEsol+U by ACBN0", "as_run": ["Octopus calculated a U, less its J, for each shell below, from its own orbitals and occupations by ACBN0, self-consistently in PBEsol, without spin or spin–orbit coupling and with no atom moved."], "by_quantity": ["band gap: PBEsol with ACBN0's U's"], "in_general": "ACBN0 gives most anions' p shells and most metals' filled or filling d shells a U, from their Hartree–Fock energy, self-consistently in PBEsol without spin–orbit coupling. Its orbitals aren't orthogonalised, which can change gaps by 1 eV. A magnet starts from its ground state's order, and its orbitals' states aren't searched. On 67 crystals, four magnetic, our tests missed measured gaps by 0.5 eV on average, and by up to 2.4. Octopus calculates the U's and the bands, and Quantum ESPRESSO checks the gap with the same U's. Our own scripts read the gaps from them."}, "notes": ["Octopus calculated a U, less its J, for each shell below, from its own orbitals and occupations by ACBN0, self-consistently in PBEsol, without spin or spin–orbit coupling and with no atom moved.", "Hubbard U: Te 5p 4.92 eV. No other shell gets one. A state counts towards a U by its share on that shell, so the U is smaller, often by half, where the shell's band mixes with another.", "The band edges were sought on the k-mesh, and at the ground state's own edges and nearest valleys."], "structure": {"cell": {"a": 7.239}, "sites": [["Na", "8c", 0.25, 0.25, 0.25], ["Te", "4a", 0, 0, 0]], "relaxed_in": "r²SCAN+rVV10", "starting_structure": "a measured one from the Crystallography Open Database"}, "values": {"band_gap_by_ACBN0_in_eV": 3.9, "mean_U_of_the_most_electronegative_anion's_p_shell_by_ACBN0_in_eV": 4.9}, "notes_on_the_results": {"notes": ["Band gap: those U's give 3.90 eV (Quantum ESPRESSO, which checks it, gives 3.87 eV). It is direct. In plain PBEsol, on the same structure, the gap is 2.02 eV."]}, "run_times": {"this_calculation": ["Octopus, PBEsol ACBN0 self-consistent DFT+U ground state with a second run without U (3 atoms, 4×4×4 k-mesh, 30×30×30 real-space grid): 2.6 min on 16 vCPUs (AMD EPYC)."]}}